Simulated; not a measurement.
{"formula": "La5ZnTe4", "space_group": "I4/m", "property": "plasma frequency and Fermi velocity", "method": {"name": "r²SCAN+rVV10", "program": "The DFT code and BoltzTraP2 26.3.1", "known_error": "In our tests on 28 metals, its plasma frequencies missed the measured ones by 13% in the median and were mostly too high, most of all in the magnets Fe and FeSn, at 1.7 and 2.6 times the measured."}, "notes": ["BoltzTraP2 interpolated the bands from 94 irreducible k-points. The sums over the Fermi surface are at 300 K, without spin–orbit coupling. The plasma frequency is Drude's, unscreened. All electrons are taken to have one mean free path λ, which isn't calculated. Correlations that make electrons heavier are left out."], "structure": {"cell": {"a": 10.152, "c": 6.431}, "sites": [["La", "2a", 0, 0, 0], ["La", "8h", 0.2103, 0.4018, 0], ["Zn", "2b", 0, 0, 0.5], ["Te", "8h", 0.0951, 0.6968, 0]], "relaxed_in": "r²SCAN+rVV10", "starting_structure": "a calculated one from the Alexandria database"}, "values": {"plasma_frequency_eV": 2.07, "rms_fermi_velocity_1e5_m_per_s": 3.39, "resistivity_times_mean_free_path_1e-16_ohm_m2": 43.0, "lowest_plasma_frequency_eV": 1.96, "highest_plasma_frequency_eV": 2.13, "resistivity_times_mean_free_path_along_best_axis_1e-16_ohm_m2": 40.4, "resistivity_times_mean_free_path_along_worst_axis_1e-16_ohm_m2": 49.5}, "ground_state": {"method": "r²SCAN+rVV10", "program": "dft", "energy_above_hull_meV_per_atom": 11, "magnetic_order": "none"}, "notes_on_the_results": {"notes": ["The plasma frequency is 2.13 eV in the ab plane and 1.96 along c, with a root mean square of 2.07. On their own k-mesh, these sums have 0.47 states per eV and atom at the Fermi level.", "The resistivity times λ is 40.4 × 10⁻¹⁶ Ω m² in the ab plane and 49.5 along c, with a harmonic mean of 43.0."]}, "run_times": {"this_property": ["r²SCAN+rVV10 single point with band energies, 3 runs (10 atoms, 160 k-points): from 11 s (bands at 42 k-points) to 26 s (bands at 320 k-points) on 16 vCPUs (AMD EPYC), summing to 51 s.", "BoltzTraP2, band interpolation and Boltzmann transport, 2 runs (10 atoms, 6 bands): 3 s (42 irreducible k-points) and 4 s (94 irreducible k-points) on 4 vCPUs (AMD EPYC).", "Together these used 14 vCPU-minutes."]}}